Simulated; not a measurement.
{"formula": "Sc(BF4)3", "space_group": "P6_3/m", "property": "relaxed structure and formation energy", "method": {"name": "r²SCAN", "program": "dft", "known_error": "On oxides and halides in our tests, it missed measured formation enthalpies by 0.07 eV per atom and volumes by 1% on average. Its competing phases and elements may have used any of our builds. Put on one zero, their energies agreed within 0.13 meV per atom in nine of ten, but about one magnetic run in fifty ended in another state."}, "notes": ["The hull is built from a list of measured and predicted phases of these elements, in the same method. Most of those were relaxed by a learned potential and then loosely by DFT, which in a few left the potential's cell as it was.", "In our tests the cohesive energies of 22 transition metals missed by 0.4 eV per atom on average, and a compound carries its elements' errors in proportion.", "A label such as F1 counts that element's sites, in the structure's order.", "The formation energy is relative to hcp Sc (ferromagnetic in r²SCAN, unlike the real metal; the moments lower that metal by about 40 meV per Sc atom), α-rhombohedral B and F₂ molecules.", "Our list of phases has no other structure of this formula, so none was compared.", "The gap of a halide in r²SCAN is typically 25 to 35% too narrow, by our tests."], "values": {"formation_energy_eV_per_atom": -3.31, "energy_above_hull_meV_per_atom": 3, "cohesive_energy_eV_per_atom": 5.38, "band_gap_eV": 5.99, "gap_is_direct": false, "least_direct_gap_eV": 6.02, "density_g_per_cm3": 2.86, "volume_Å3_per_atom": 11.09, "magnetic_order": "none", "dimensions_of_bonding": 3, "is_polar": false, "nearest_neighbours_Å": {"B–F": 1.32, "Sc–F": 2.11}, "neighbours": {"Sc": "9 F (6 at 2.11 and 3 at 2.38 Å) [ScF₉ tricapped trigonal prism]", "B": "4 F (1 at 1.32, 1 at 1.40 and 2 at 1.45 Å)", "F1": "1 B at 1.40 Å and 1 Sc at 2.38 Å (B–F–Sc 141°)", "F2": "1 B at 1.32 Å", "F3": "1 B at 1.45 Å and 1 Sc at 2.11 Å (B–F–Sc 154°)"}, "lowest_mixture_of_other_formulas": [{"formula": "BF3", "space_group": "P2_1/c", "share_of_atoms": 0.75, "formation_energy_eV_per_atom": -2.998, "structure_is_from": "the Materials Project"}, {"formula": "ScF3", "space_group": "Pm-3m", "share_of_atoms": 0.25, "formation_energy_eV_per_atom": -4.256, "structure_is_from": "the Materials Project"}], "energy_above_that_mixture_meV_per_atom": 3}, "structure": {"cell": {"a": 8.868, "c": 5.21}, "sites": [["Sc", "2c", "1/3", "2/3", 0.25], ["B", "6h", 0.3902, 0.095, 0.25], ["F", "6h", 0.0274, 0.4731, 0.25], ["F", "6h", 0.2194, 0.0291, 0.25], ["F", "12i", 0.2083, 0.7382, 0.5301]], "relaxed_in": "r²SCAN", "before_relaxation": {"source": "a calculated one from the Alexandria database", "space_group": "P6_3/m", "cell": {"a": 9.346, "c": 5.158}, "sites": [["Sc", "2c", "1/3", "2/3", 0.25], ["B", "6h", 0.3951, 0.0995, 0.25], ["F", "6h", 0.0236, 0.4615, 0.25], ["F", "6h", 0.2335, 0.049, 0.25], ["F", "12i", 0.2083, 0.7308, 0.5243]]}}, "notes_on_the_results": {"notes": ["DFT reaches this structure both by itself and after a learned potential has taken the relaxation's first steps. No distortion of lower symmetry was looked for, except any that an order of spins or orbitals brings, so the crystal may be unstable against one.", "Through its 9 F, Sc shares corners with 9 B. Through its 4 F, B shares corners with 3 Sc.", "The relaxed crystal is itself among the listed phases, one built by analogy with a form of CeB₃F₁₂.", "No moments survive from a start with parallel spins.", "The band gap is indirect, from a point near k = (0.07, 0.33, 0.33) to Γ. The least direct gap lies at a point near k = (0.27, 0, 0). Here k is in the reciprocal axes of the conventional cell."]}, "run_times": {"relaxation_and_ground_state": ["The learned potential PET-MAD, first guess at the structure, which DFT may not use (32 atoms): 16 s on 4 vCPUs (AMD EPYC).", "r²SCAN single point (32 atoms, 45 k-points, spin-polarised): 21 s on 4 vCPUs (AMD EPYC).", "r²SCAN single point, 2 runs (32 atoms): 8 s (45 k-points, spin-polarised) and 10 s (175 k-points) on 16 vCPUs (AMD EPYC).", "r²SCAN relaxation, 2 runs (32 atoms): 7 s (36 k-points, 7 steps) and 8 s (45 k-points, 6 steps) on 16 vCPUs (AMD EPYC).", "r²SCAN single point with band energies, 2 runs (32 atoms, 45 k-points): 10 s (bands at 38 k-points) and 14 s (bands at 54 k-points) on 16 vCPUs (AMD EPYC).", "Together these used 18 vCPU-minutes."]}}